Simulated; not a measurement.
{"formula": "CaLaMo2O8", "space_group": "I-4", "property": "infrared spectrum", "method": {"name": "r²SCAN+U (U = 2.7 eV on Mo), from the harmonic vibrations at Γ and the Born charges, with those charges from Berry phases, and with the electronic permittivity in HSE06", "program": "dft", "known_error": "In our tests of r²SCAN on 200 measured infrared and Raman lines of 41 crystals, half of the frequencies were within 1.6% and nine in ten within 7%, soft ones worst, but no intensity was compared with a measurement; none of those tests was on a magnet."}, "notes": ["In our tests HSE06's electronic permittivity was 5% below the measured one in MnO, and 7 to 25% below PBEsol+U's in four oxides.", "By symmetry, the optical modes are 6A, seen in Raman spectra alone; and 9B + 9E, seen in both Raman and infrared spectra.", "Only a few kinds of bond are examined in naming a mode's motion, so it may also stretch others.", "The magnetic order has less symmetry than the atoms, and the modes are averaged over its domains, so any splitting that it causes is left out.", "The lines are at their harmonic, transverse frequencies. Stability away from Γ wasn't calculated. Intensities are areas, averaged over directions and for a mole of the formula as it's written. A relative one has the largest as 100, and is null where symmetry forbids the line. Brackets give the direction of the field that is absorbed. Only the main shares of the kinetic energy are given.", "The remaining notes are on the crystal's structure and ground state.", "The gap in r²SCAN+U may be too narrow, but a U on Mo or W can also open a gap in a crystal that is really a metal.", "r²SCAN+U can choose the wrong magnetic order, or give one to a crystal that really has none.", "A U can give moments to a compound with one d electron that really has none, as it does the metal SrVO₃, and VO₂, whose ions really pair."], "values": {"infrared_active_lines": 18, "strongest_line_cm-1": 665, "its_intensity_km_per_mol": 3212, "total_intensity_km_per_mol": 11332, "highest_polar_longitudinal_frequency_cm-1": 884, "lines": [{"frequency_cm-1": 81, "symmetry": "B (∥ c)", "relative_intensity": 0, "raman_active": true, "kinetic_energy": "Mo 71%, O 16%", "motion": "shifts MoO₄ groups"}, {"frequency_cm-1": 126, "symmetry": "E (⊥ c)", "relative_intensity": 7, "raman_active": true, "kinetic_energy": "O 35%, Mo 34%, La 26%"}, {"frequency_cm-1": 136, "symmetry": "B (∥ c)", "relative_intensity": 0, "raman_active": true, "kinetic_energy": "Mo 42%, O 31%, La 25%"}, {"frequency_cm-1": 137, "symmetry": "E (⊥ c)", "relative_intensity": 9, "raman_active": true, "kinetic_energy": "O 60%, La 20%, Mo 16%"}, {"frequency_cm-1": 173, "symmetry": "E (⊥ c)", "relative_intensity": 0, "raman_active": true, "kinetic_energy": "O 45%, Mo 26%, La 18%"}, {"frequency_cm-1": 188, "symmetry": "B (∥ c)", "relative_intensity": 16, "raman_active": true, "kinetic_energy": "Ca 80%, O 18%"}, {"frequency_cm-1": 194, "symmetry": "E (⊥ c)", "relative_intensity": 24, "raman_active": true, "kinetic_energy": "Ca 72%, Mo 16%"}, {"frequency_cm-1": 201, "symmetry": "B (∥ c)", "relative_intensity": 12, "raman_active": true, "kinetic_energy": "O 54%, La 34%"}, {"frequency_cm-1": 208, "symmetry": "A", "relative_intensity": null, "raman_active": true, "kinetic_energy": "O 100%", "motion": "turns MoO₄ groups"}, {"frequency_cm-1": 250, "symmetry": "A", "relative_intensity": null, "raman_active": true, "kinetic_energy": "O 100%", "motion": "turns MoO₄ groups"}, {"frequency_cm-1": 271, "symmetry": "E (⊥ c)", "relative_intensity": 4, "raman_active": true, "kinetic_energy": "O 85%", "motion": "turns MoO₄ groups"}, {"frequency_cm-1": 312, "symmetry": "A", "relative_intensity": null, "raman_active": true, "kinetic_energy": "O 100%", "motion": "bends MoO₄ groups"}, {"frequency_cm-1": 313, "symmetry": "B (∥ c)", "relative_intensity": 1, "raman_active": true, "kinetic_energy": "O 95%", "motion": "bends MoO₄ groups"}, {"frequency_cm-1": 318, "symmetry": "E (⊥ c)", "relative_intensity": 25, "raman_active": true, "kinetic_energy": "O 90%", "motion": "stretches La–O"}, {"frequency_cm-1": 376, "symmetry": "B (∥ c)", "relative_intensity": 0, "raman_active": true, "kinetic_energy": "O 97%", "motion": "bends MoO₄ groups"}, {"frequency_cm-1": 381, "symmetry": "E (⊥ c)", "relative_intensity": 0, "raman_active": true, "kinetic_energy": "O 93%", "motion": "bends MoO₄ groups"}, {"frequency_cm-1": 405, "symmetry": "B (∥ c)", "relative_intensity": 11, "raman_active": true, "kinetic_energy": "O 95%", "motion": "bends MoO₄ groups"}, {"frequency_cm-1": 443, "symmetry": "A", "relative_intensity": null, "raman_active": true, "kinetic_energy": "O 100%", "motion": "bends MoO₄ groups"}, {"frequency_cm-1": 626, "symmetry": "B (∥ c)", "relative_intensity": 38, "raman_active": true, "kinetic_energy": "O 88%", "motion": "stretches Mo–O antisymmetrically"}, {"frequency_cm-1": 665, "symmetry": "E (⊥ c)", "relative_intensity": 100, "raman_active": true, "kinetic_energy": "O 78%, Mo 21%", "motion": "stretches Mo–O antisymmetrically"}, {"frequency_cm-1": 787, "symmetry": "A", "relative_intensity": null, "raman_active": true, "kinetic_energy": "O 100%", "motion": "stretches Mo–O symmetrically"}, {"frequency_cm-1": 789, "symmetry": "E (⊥ c)", "relative_intensity": 73, "raman_active": true, "kinetic_energy": "O 79%, Mo 21%", "motion": "stretches Mo–O antisymmetrically"}, {"frequency_cm-1": 805, "symmetry": "B (∥ c)", "relative_intensity": 30, "raman_active": true, "kinetic_energy": "O 80%, Mo 20%", "motion": "stretches Mo–O antisymmetrically"}, {"frequency_cm-1": 888, "symmetry": "A", "relative_intensity": null, "raman_active": true, "kinetic_energy": "O 100%", "motion": "stretches Mo–O symmetrically"}]}, "structure": {"cell": {"a": 5.324, "c": 11.545}, "sites": [["Ca", "2a", 0, 0, 0], ["La", "2c", 0, 0.5, 0.25], ["Mo", "2b", 0, 0, 0.5], ["Mo", "2d", 0, 0.5, 0.75], ["O", "8g", 0.159, 0.2338, 0.4182], ["O", "8g", 0.1558, 0.7547, 0.8316]], "relaxed_in": "r²SCAN+U (U = 2.7 eV on Mo)", "starting_structure": "a calculated one from the Alexandria database"}, "ground_state": {"method": "r²SCAN+U", "program": "dft", "energy_above_hull_meV_per_atom": 30, "magnetic_order": "antiferromagnetic"}, "notes_on_the_results": {"notes": ["The Born charges, as means over directions and each element's atoms, are 2.85 for Ca, 4.69 for La, 4.85 for Mo and −2.15 for O. A line's dipole needn't follow from the mean Born charges, since their principal values run from −3.88 to −1.05 for O."]}, "run_times": {"this_property": ["r²SCAN+U finite-difference Γ-point phonons with their ground state (24 atoms, 80 k-points, spin-polarised): 26 min on 16 vCPUs (AMD EPYC).", "r²SCAN+U single point with Berry-phase polarisation, 73 runs (24 atoms, 168 k-points, spin-polarised): 47 s to 5.5 min each on 16 vCPUs, summing to 2.3 h.", "HSE06 single point (24 atoms, 30 k-points, spin-polarised): 10 min on 16 vCPUs (AMD EPYC).", "HSE06 DFPT permittivity and Born charges with their ground state (24 atoms, 30 k-points, further k-points of its own for the field's response, spin-polarised): 17 min on 32 vCPUs (Intel Xeon).", "Together these used 56 vCPU-hours."]}}